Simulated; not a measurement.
{"formula": "Bi4MnSe7", "space_group": "Cm", "property": "refractive index and optical absorption", "method": {"name": "r²SCAN+rVV10 by independent particles, moved to HSE06's gap, without excitons, local fields, phonons or spin–orbit coupling", "program": "dft", "known_error": "In our test on PbTe, whose gap spin–orbit coupling nearly closes, this method falsely made it a solar cell of 28% efficiency."}, "notes": ["In a magnet one shift for all transitions is crude, and those within an ion's own shell, which colour many such crystals, are missing. With Bi, spin–orbit coupling could lower the edge by anything from almost nothing to about 1.2 eV, and no value from this spectrum is corrected for that. If p, d or f levels of Bi form a band edge, spin–orbit coupling mixes them, which can brighten a weak or forbidden transition, though not one that parity forbids, and can shrink the spread between polarisations.", "Spin–orbit coupling, which is left out, may change the gap and this spectrum.", "The onsets share the error of HSE06's gap. In our tests on 44 magnetic insulators of 3d metals, HSE06 missed the measured gap, mostly an edge of absorption, by 0.7 eV on average, and was usually too wide.", "The remaining notes are on the crystal's structure and ground state.", "A non-collinear magnetic order, of which none was calculated, may be lower.", "The ground state's band edges weren't searched for again with spin–orbit coupling, so its gap with that may be too wide. The ground state's two gaps alone don't show whether spin–orbit coupling has inverted the bands.", "Without spin–orbit coupling, the gap in r²SCAN+rVV10 of a compound of Pb, Bi or Po can be far wider than the real one, as it is in PbTe and Bi₂Te₃.", "With spin–orbit coupling a gap in r²SCAN+rVV10 is usually too narrow, unless the bands are inverted, so it needn't be nearer the real one than the gap without.", "r²SCAN+rVV10 can choose the wrong magnetic order, or give one to a crystal that really has none."], "caution": "Some of these results are doubtful; see the notes after them.", "values": {"refractive_index_at_long_wavelengths": 3.82, "electronic_permittivity": 14.6, "refractive_index_at_589_nm": 5.06, "refractive_index_at_589_nm_by_polarisation": {"at 29° from c": 4.48, "nearly perpendicular to the ac plane": 5.33, "at 15° from a": 5.34}, "birefringence_at_long_wavelengths": 0.421, "birefringence_at_589_nm": 0.866, "abbe_number": null, "onset_of_direct_absorption_at_1_per_μm_eV": 1.5, "onset_above_band_gap_eV": 0.19, "onset_of_direct_absorption_at_10_per_μm_eV": 1.84, "direct_absorption_at_589_nm_per_μm": 27, "efficiency_of_an_ideal_solar_cell_0.5_μm_thick_by_direct_absorption_percent": 28.5}, "structure": {"cell": {"a": 13.452, "b": 4.096, "c": 12.434, "beta": 105.13}, "sites": [["Bi", "2a", 0, 0, 0], ["Bi", "2a", 0.1441, 0, 0.4313], ["Bi", "2a", 0.309, 0, 0.1499], ["Bi", "2a", 0.6507, 0, 0.7406], ["Mn", "2a", 0.8886, 0, 0.5664], ["Se", "2a", 0.0147, 0, 0.7658], ["Se", "2a", 0.281, 0, 0.6393], ["Se", "2a", 0.3438, 0, 0.9397], ["Se", "2a", 0.5187, 0, 0.5261], ["Se", "2a", 0.662, 0, 0.0285], ["Se", "2a", 0.7653, 0, 0.3679], ["Se", "2a", 0.9653, 0, 0.2151]], "relaxed_in": "r²SCAN+rVV10", "starting_structure": "a calculated one from the Alexandria database"}, "ground_state": {"method": "r²SCAN+rVV10", "program": "dft", "energy_above_hull_meV_per_atom": 21, "magnetic_order": "antiferromagnetic"}, "notes_on_the_results": {"notes": ["Spin–orbit coupling takes much of r²SCAN+rVV10's gap, so this spectrum, which lacks it, may be far from the real one.", "Every transition is moved up by 0.27 eV, which makes the least direct gap 1.31 eV, as in HSE06. That is also its band gap.", "The transition across r²SCAN+rVV10's least direct gap is weak: its Kane energy 2|p|²/m is 0.28 eV, as a mean over polarisations. The first transition at that point whose mean Kane energy is 1 eV or more lies 0.23 eV higher.", "Some polarisation reaches 1 per μm at 1.45 eV, and at 1.57 eV all of them do, a spread of 0.13 eV. The first polarisation lies at 5° from a and the last nearly perpendicular to the ab plane, 84° apart.", "Up to 8 eV, the mean ε₂, smoothed by 0.1 eV, has a peak of 25 at 3.1 eV.", "Light of 589 nm lies above the direct gap, so the index there is the real part of a complex one, which we haven't tested and which can change fast with the wavelength. The mean index doesn't rise from 656 nm to 486, where it is 5.03 and 4.97, so it has no Abbe number.", "Sunlight (AM1.5G) offers 35.7 mA/cm² above the band gap of 1.31 eV, of which a film 500 nm thick on a mirror, with no reflection at its front, absorbs 30.8. With only the radiative loss of a perfect absorber with that gap, a film's efficiency would be 28.5%.", "The remaining notes are on the crystal's structure and ground state.", "Another structure of this formula, one built by analogy with a form of Bi₄MnS₇, in space group C2/m, lies 10 meV per atom below the crystal."]}, "run_times": {"this_property": ["HSE06 single point with band energies (24 atoms, 18 k-points, bands at 11 k-points, spin-polarised): 2.6 min on 32 vCPUs (AMD EPYC).", "PBEsol+U single point (24 atoms, 6 k-points, spin-polarised): 20 s on 4 vCPUs (AMD EPYC).", "HSE06 single point (24 atoms, 18 k-points, spin-polarised): 73 s on 32 vCPUs (AMD EPYC).", "r²SCAN+rVV10 single point with independent-particle optics (24 atoms, 72 k-points, 315 bands, k·p interpolation between the k-points, spin-polarised): 6.0 min on 16 vCPUs (AMD EPYC).", "r²SCAN+rVV10 single point with independent-particle optics (24 atoms, 72 k-points, 1 k-point for the optics, 47 empty bands, spin-polarised): 3.4 min on 16 vCPUs (AMD EPYC).", "Together these used 4.6 vCPU-hours."]}}